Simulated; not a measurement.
{"formula": "Hf4C2SbAs", "space_group": "P-6m2", "property": "electric field gradients and quadrupole couplings", "method": {"name": "r²SCAN", "program": "dft", "known_error": "In our tests on 74 crystals, 83 quadrupole couplings of various elements lay typically 10% from the measured ones, and within 25% four times in five, though small ones can be far off."}, "notes": ["The gradients are for atoms at rest. Vzz is the tensor's principal value of largest size. A coupling is the size of eQVzz/h, for the isotope's tabulated quadrupole moment Q (Stone, IAEA, INDC(NDS)-0833, 2021). A site's number counts its element's sites in the structure's order.", "Spin–orbit coupling is left out, which can move the gradients at and beside Hf and Sb. In our tests it moved some heavy elements' by next to nothing, and Bi's in Bi₂Se₃ by over half."], "caution": "Some of these results are doubtful; see the notes after them.", "values": {"sites": {"Hf1": {"Vzz_1e21_V_per_m2": -1.7, "asymmetry": 0.0, "isotope": "177Hf", "quadrupole_coupling_size_MHz": 138, "highest_NQR_line_MHz": 29.7}, "Hf2": {"Vzz_1e21_V_per_m2": 6.34, "asymmetry": 0.0, "isotope": "177Hf", "quadrupole_coupling_size_MHz": 517, "highest_NQR_line_MHz": 111}, "C": {"Vzz_1e21_V_per_m2": 0.1, "asymmetry": 0.0}, "Sb": {"Vzz_1e21_V_per_m2": -19.0, "asymmetry": 0.0, "isotope": "121Sb", "quadrupole_coupling_size_MHz": 250, "highest_NQR_line_MHz": 75.0}, "As": {"Vzz_1e21_V_per_m2": -1.72, "asymmetry": 0.0, "Vzz_axis": "along c", "isotope": "75As", "quadrupole_coupling_size_MHz": 12.9, "highest_NQR_line_MHz": 6.45}}}, "structure": {"cell": {"a": 3.423, "c": 13.058}, "sites": [["Hf", "2g", 0, 0, 0.3574], ["Hf", "2h", "1/3", "2/3", 0.1714], ["C", "2i", "2/3", "1/3", 0.2631], ["Sb", "1a", 0, 0, 0], ["As", "1d", "1/3", "2/3", 0.5]], "relaxed_in": "r²SCAN", "starting_structure": "a calculated one from the Open Quantum Materials Database"}, "ground_state": {"method": "r²SCAN", "program": "dft", "energy_above_hull_meV_per_atom": 38, "magnetic_order": "none"}, "notes_on_the_results": {"notes": ["By Löwdin's projections, As's p orbital along the axis of Vzz holds 1.32 electrons, and the two across it 1.26 each on average. These counts move charge from anions to cations, so they compare only between sites with like neighbours, and to about 0.03 electron. In our tests an imbalance of under 0.2 electron followed the gradient poorly.", "At Hf1, Hf2, C and Sb, a coarser mesh of k-points may change the gradient by up to a quarter, or by 0.04 × 10²¹ V/m² where it is small."]}, "run_times": {"this_property": ["r²SCAN single point with electric field gradients (8 atoms, 4,032 k-points): 27 s on 16 vCPUs (AMD EPYC).", "r²SCAN single point with electric field gradients (8 atoms, 1,805 k-points): 54 s on 4 vCPUs (AMD EPYC).", "r²SCAN single point (8 atoms, 900 k-points): 54 s on 4 vCPUs (AMD EPYC).", "Together these used 14 vCPU-minutes."]}}